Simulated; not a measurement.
{"material": "amorphous BaTiO₃ on InP", "family": "amorphous insulators on silicon, germanium and other cubic channels", "design": {"channel": "InP", "host": "Ti", "guest": "Ba", "share": 0.5, "nitrogen": 0}, "what": "one periodic stack of amorphous BaTiO₃ and InP(001), with two interfaces", "formula": "Ba27In48Ti27O93P40", "method": "A stack is periodic, with two abrupt interfaces on InP(001), and has no native oxide, interlayer, hydrogen or fixed charge. Both of the channel's faces end in In. The insulator has just enough extra anions to take the electrons of the faces' cut bonds. The insulator was melted and quenched between the faces by the learned potential PET-MAD, with every mass set to 25 u, under restraints that keep the channel whole, its back bonds free of anions, the anions apart and the film unpolarised. Then r²SCAN relaxed it for up to about eight steps at one k-point, with the channel's inner planes held, and lined up the two sides by the potentials at their atoms. The insulator's edges are medians over 6 cells of the glass alone, which PET-MAD quenched and r²SCAN relaxed. They are from PBE0 with 1/ε∞ of exact exchange, in one snapshot of PET-MAD's zero-point and 300 K vibrations. The channel's edges are HSE06's at r²SCAN's lattice, with the valence edge raised as spin–orbit coupling raises r²SCAN's. The code is our DFT code, but for the channel's lattice and spin–orbit shift and the glass's ε∞, which are VASP's.", "check_against_measurements": {"summary": "This method failed its check, against internal photoemission from one group on 12 channels and photoemission from seven groups on silicon. Between channels, a change in the insulator's conduction edge over the channel's valence edge was 0.68 eV off (root mean square), where 0.5 was allowed and predicting no change gives 0.70. A change of insulator was 0.69 eV off for electrons, against 0.64, and 0.87 for holes, against 0.92. Without silica, both were about twice as far off as predicting no change. Against internal photoemission, the conduction edges of insulators other than silica lay 0.5 eV too low on silicon, on average, and 0.5 eV too high on germanium. Barriers for holes were 0.7 eV too high on average, and Al₂O₃'s and HfO₂'s on silicon 0.9 to 2.3 eV too high. Nine of the alloy channels weren't compared, SiGe among them. The channel's gap, which the barrier for electrons subtracts, is unchecked, as are the density, the permittivity and the bonds.", "properties": {}}, "caveats": ["The potential feels no long-range field, and it sets where the ions near the interface end up, and so the interface's dipole. Melting eight pairs again in r²SCAN moved their mean barriers by up to 0.7 eV, and the standard errors leave that out.", "A stack has a gap if r²SCAN gives it over 0.3 eV at its one k-point. The others are averaged in, and the mean is unsound if they are the majority.", "By our own rule, a cell is partly crystallised if its cations' strongest Bragg peak is over half a perfect crystal's. Glassy ones have 0.15 to 0.4 of it, and some lie between.", "The hybrid's gaps of these glasses can miss those of real films by about 2 eV either way. Silica's is 9.9 eV against a measured 8.9 (Afanas'ev and Stesmans, 2000)."], "this_stack": {"electron_barrier_ev": 2.816, "hole_barrier_ev": 1.744, "r2scan_gap_at_one_k_point_ev": 1.801}, "mean_of_all_stacks": {"electron_barrier_ev": 2.608, "hole_barrier_ev": 1.951, "percent_with_a_gap": 100.0}, "partly_crystallised": false, "strongest_bragg_peak_of_the_cations": 0.241, "mean_atom_of_the_channel_faces": {"bonds_to_insulator_anions": 2.062, "bonds_to_insulator_cations": 0.188, "bonds_along_the_face": 0.0, "share_with_under_four_bonds": 0.062}, "largest_force_left_ev_angstrom": 0.126, "quench_ps": 13.8, "structure_from_learned_potential": {"lattice_angstrom": [[11.81, 0.0, 0.0], [0.0, 11.81, 0.0], [0.0, 0.0, 36.442]], "sites_fractional": [["In", 0.0376, 0.0415, 0.4107], ["In", 0.2421, 0.2585, 0.4001], ["In", 0.9706, 0.4724, 0.4122], ["In", 0.2959, 0.8006, 0.4109], ["In", 0.517, 0.0245, 0.4021], ["In", 0.7505, 0.243, 0.3997], ["In", 0.4524, 0.4749, 0.3951], ["In", 0.7384, 0.7355, 0.3987], ["P", 0.1128, 0.3869, 0.3642], ["P", 0.3746, 0.1318, 0.3629], ["P", 0.1347, 0.8864, 0.3709], ["P", 0.3617, 0.6395, 0.3643], ["P", 0.6207, 0.3785, 0.3638], ["P", 0.8849, 0.1181, 0.3648], ["P", 0.6272, 0.8783, 0.364], ["P", 0.8834, 0.619, 0.3668], ["In", 0.0005, 0.2512, 0.3241], ["In", 0.2508, 0.0015, 0.3244], ["In", 0.009, 0.7572, 0.327], ["In", 0.2449, 0.5025, 0.3237], ["In", 0.5011, 0.2516, 0.3227], ["In", 0.7564, 0.0016, 0.3236], ["In", 0.4986, 0.7483, 0.3235], ["In", 0.7505, 0.5013, 0.3239], ["P", 0.125, 0.125, 0.2836], ["P", 0.375, 0.375, 0.2836], ["P", 0.125, 0.625, 0.2836], ["P", 0.375, 0.875, 0.2836], ["P", 0.625, 0.125, 0.2836], ["P", 0.875, 0.375, 0.2836], ["P", 0.625, 0.625, 0.2836], ["P", 0.875, 0.875, 0.2836], ["In", 0.0, 0.0, 0.2431], ["In", 0.25, 0.25, 0.2431], ["In", 0.0, 0.5, 0.2431], ["In", 0.25, 0.75, 0.2431], ["In", 0.5, 0.0, 0.2431], ["In", 0.75, 0.25, 0.2431], ["In", 0.5, 0.5, 0.2431], ["In", 0.75, 0.75, 0.2431], ["P", 0.125, 0.375, 0.2025], ["P", 0.375, 0.125, 0.2025], ["P", 0.125, 0.875, 0.2025], ["P", 0.375, 0.625, 0.2025], ["P", 0.625, 0.375, 0.2025], ["P", 0.875, 0.125, 0.2025], ["P", 0.625, 0.875, 0.2025], ["P", 0.875, 0.625, 0.2025], ["In", 0.0, 0.25, 0.162], ["In", 0.25, 0.0, 0.162], ["In", 0.0, 0.75, 0.162], ["In", 0.25, 0.5, 0.162], ["In", 0.5, 0.25, 0.162], ["In", 0.75, 0.0, 0.162], ["In", 0.5, 0.75, 0.162], ["In", 0.75, 0.5, 0.162], ["P", 0.125, 0.125, 0.1215], ["P", 0.375, 0.375, 0.1215], ["P", 0.125, 0.625, 0.1215], ["P", 0.375, 0.875, 0.1215], ["P", 0.625, 0.125, 0.1215], ["P", 0.875, 0.375, 0.1215], ["P", 0.625, 0.625, 0.1215], ["P", 0.875, 0.875, 0.1215], ["In", 0.0012, 0.9993, 0.0803], ["In", 0.2442, 0.2565, 0.0813], ["In", 0.0021, 0.4979, 0.0813], ["In", 0.2519, 0.7496, 0.0801], ["In", 0.5015, 0.0002, 0.0804], ["In", 0.7482, 0.2512, 0.0801], ["In", 0.4917, 0.506, 0.081], ["In", 0.745, 0.7551, 0.0817], ["P", 0.1218, 0.3773, 0.0379], ["P", 0.3799, 0.139, 0.0417], ["P", 0.1235, 0.8697, 0.0396], ["P", 0.3634, 0.6196, 0.0379], ["P", 0.6132, 0.3753, 0.0411], ["P", 0.8774, 0.1281, 0.0399], ["P", 0.6131, 0.8661, 0.0374], ["P", 0.8828, 0.6357, 0.0447], ["In", 0.0164, 0.2366, 0.997], ["In", 0.2495, 0.0094, 0.0084], ["In", 0.9908, 0.7487, 0.9955], ["In", 0.2251, 0.5048, 0.99], ["In", 0.4527, 0.2956, 0.9991], ["In", 0.7655, 0.9791, 0.0056], ["In", 0.5074, 0.7142, 0.996], ["In", 0.7467, 0.5123, 0.0121], ["O", 0.9257, 0.8867, 0.8489], ["O", 0.6714, 0.2373, 0.6285], ["Ba", 0.8501, 0.1907, 0.7457], ["Ba", 0.9441, 0.6647, 0.5095], ["Ba", 0.1901, 0.1733, 0.5768], ["O", 0.0522, 0.0918, 0.6237], ["O", 0.7519, 0.8522, 0.7874], ["Ba", 0.3925, 0.7418, 0.7533], ["O", 0.7491, 0.5984, 0.6678], ["Ba", 0.9958, 0.285, 0.4844], ["O", 0.1052, 0.9657, 0.9162], ["O", 0.2548, 0.3382, 0.8181], ["O", 0.0814, 0.7757, 0.6058], ["Ti", 0.6145, 0.5883, 0.4732], ["O", 0.8346, 0.4271, 0.7561], ["O", 0.1265, 0.6573, 0.969], ["O", 0.6772, 0.4536, 0.4904], ["O", 0.9309, 0.128, 0.8567], ["Ba", 0.8667, 0.4292, 0.6785], ["O", 0.5307, 0.9329, 0.7462], ["Ba", 0.8885, 0.9738, 0.9163], ["O", 0.3138, 0.9853, 0.9542], ["Ba", 0.1895, 0.8459, 0.6636], ["O", 0.9987, 0.2956, 0.7906], ["Ba", 0.0845, 0.3092, 0.8672], ["Ti", 0.5451, 0.9253, 0.6942], ["O", 0.2035, 0.7037, 0.7202], ["O", 0.3587, 0.0811, 0.7993], ["O", 0.0427, 0.99, 0.6952], ["O", 0.2265, 0.1835, 0.902], ["O", 0.9895, 0.661, 0.6899], ["O", 0.6231, 0.8084, 0.6727], ["Ti", 0.8309, 0.5249, 0.8616], ["O", 0.9638, 0.5022, 0.8301], ["O", 0.1413, 0.1238, 0.9793], ["O", 0.1151, 0.6299, 0.89], ["O", 0.4053, 0.8923, 0.6824], ["Ba", 0.5184, 0.2813, 0.4682], ["O", 0.3886, 0.4967, 0.5988], ["Ba", 0.5134, 0.4975, 0.9208], ["Ti", 0.6901, 0.1594, 0.6688], ["Ti", 0.9908, 0.0192, 0.828], ["O", 0.4165, 0.9155, 0.4308], ["Ba", 0.8603, 0.7272, 0.6177], ["O", 0.4292, 0.4264, 0.8642], ["O", 0.9144, 0.6626, 0.9453], ["Ba", 0.5227, 0.916, 0.9173], ["Ti", 0.9657, 0.9879, 0.5096], ["O", 0.1475, 0.4792, 0.6799], ["Ti", 0.856, 0.7833, 0.8177], ["O", 0.757, 0.7506, 0.5487], ["O", 0.7381, 0.9907, 0.7216], ["Ti", 0.5174, 0.1571, 0.5524], ["Ti", 0.7599, 0.6798, 0.9365], ["Ba", 0.485, 0.1955, 0.7479], ["O", 0.9327, 0.4591, 0.9023], ["O", 0.8511, 0.1385, 0.6684], ["O", 0.9447, 0.3576, 0.6164], ["O", 0.5061, 0.5382, 0.445], ["O", 0.5515, 0.7046, 0.5996], ["Ti", 0.7148, 0.9207, 0.5546], ["O", 0.7327, 0.5689, 0.9035], ["O", 0.0128, 0.1149, 0.5309], ["Ti", 0.6399, 0.1782, 0.9324], ["O", 0.2661, 0.9082, 0.5656], ["O", 0.355, 0.9585, 0.8706], ["Ba", 0.1526, 0.6475, 0.816], ["O", 0.9459, 0.5672, 0.5731], ["O", 0.9723, 0.9942, 0.4601], ["Ba", 0.4022, 0.1965, 0.8642], ["O", 0.0698, 0.5175, 0.7565], ["Ti", 0.6877, 0.4108, 0.5388], ["Ti", 0.0073, 0.1119, 0.669], ["Ti", 0.196, 0.0727, 0.9331], ["O", 0.6326, 0.0603, 0.5626], ["Ba", 0.6463, 0.5191, 0.7842], ["Ba", 0.4555, 0.9191, 0.6071], ["Ti", 0.614, 0.697, 0.5536], ["O", 0.6624, 0.6293, 0.9763], ["O", 0.3539, 0.3656, 0.4273], ["O", 0.6662, 0.537, 0.563], ["Ba", 0.2411, 0.7914, 0.9188], ["O", 0.6216, 0.1476, 0.4252], ["O", 0.7197, 0.8102, 0.918], ["Ti", 0.4383, 0.6185, 0.6217], ["O", 0.5643, 0.0593, 0.6691], ["Ba", 0.1791, 0.1941, 0.7691], ["Ti", 0.6726, 0.9683, 0.7645], ["Ti", 0.3815, 0.4293, 0.817], ["Ti", 0.1045, 0.5937, 0.7126], ["O", 0.5666, 0.8516, 0.5467], ["Ba", 0.2505, 0.5567, 0.4853], ["O", 0.2358, 0.3075, 0.6336], ["O", 0.4453, 0.7272, 0.9441], ["O", 0.6031, 0.1151, 0.8895], ["O", 0.1446, 0.0419, 0.8271], ["O", 0.3043, 0.2847, 0.7089], ["Ti", 0.6191, 0.6538, 0.6844], ["O", 0.537, 0.656, 0.5101], ["O", 0.72, 0.6793, 0.4507], ["O", 0.5752, 0.3042, 0.5424], ["O", 0.8303, 0.3474, 0.5438], ["O", 0.7352, 0.2934, 0.9167], ["O", 0.4498, 0.1193, 0.5105], ["Ti", 0.2881, 0.9699, 0.8257], ["O", 0.2742, 0.8332, 0.8057], ["O", 0.3191, 0.7078, 0.6262], ["Ba", 0.9153, 0.8465, 0.7285], ["O", 0.5003, 0.5665, 0.6652], ["O", 0.8478, 0.4117, 0.9796], ["Ti", 0.9609, 0.4398, 0.7833], ["O", 0.1252, 0.4485, 0.9443], ["O", 0.513, 0.2436, 0.9485], ["O", 0.4973, 0.3565, 0.7925], ["O", 0.3795, 0.4327, 0.9749], ["O", 0.3638, 0.5711, 0.7991], ["O", 0.6956, 0.0608, 0.9592], ["O", 0.78, 0.926, 0.5976], ["O", 0.9457, 0.0303, 0.7819], ["O", 0.9641, 0.7413, 0.7885], ["Ti", 0.0473, 0.5696, 0.9281], ["O", 0.5982, 0.6507, 0.7324], ["Ti", 0.9507, 0.4152, 0.5717], ["Ba", 0.3921, 0.8868, 0.5014], ["O", 0.1795, 0.6733, 0.5417], ["O", 0.7884, 0.6549, 0.836], ["Ba", 0.4613, 0.3255, 0.636], ["O", 0.0357, 0.8611, 0.529], ["O", 0.747, 0.4229, 0.842], ["O", 0.8155, 0.9777, 0.5211], ["O", 0.1268, 0.1765, 0.4325], ["O", 0.862, 0.3425, 0.4291], ["Ba", 0.8454, 0.1474, 0.5892], ["Ba", 0.7378, 0.2109, 0.8425], ["O", 0.8852, 0.8804, 0.9805], ["O", 0.2678, 0.7415, 0.4614], ["O", 0.0632, 0.2405, 0.6951], ["O", 0.0386, 0.5109, 0.4621], ["Ba", 0.1716, 0.5431, 0.6043], ["O", 0.0811, 0.3741, 0.5493], ["O", 0.4156, 0.1529, 0.5887], ["Ti", 0.8664, 0.3555, 0.9353], ["Ti", 0.191, 0.3262, 0.6793], ["Ti", 0.148, 0.8087, 0.5625], ["O", 0.6704, 0.1067, 0.7847], ["O", 0.9576, 0.2367, 0.9424], ["O", 0.6659, 0.2561, 0.7052]]}, "structure_after_r2scan": {"lattice_angstrom": [[11.81, 0.0, 0.0], [0.0, 11.81, 0.0], [0.0, 0.0, 36.442]], "sites_fractional": [["In", 0.0396, 0.0335, 0.4099], ["In", 0.2415, 0.2529, 0.3991], ["In", 0.97, 0.4582, 0.4131], ["In", 0.2933, 0.7934, 0.4104], ["In", 0.5175, 0.013, 0.4018], ["In", 0.7474, 0.2371, 0.4016], ["In", 0.4515, 0.4688, 0.3962], ["In", 0.7371, 0.7259, 0.4012], ["P", 0.1128, 0.3827, 0.3638], ["P", 0.3768, 0.1266, 0.363], ["P", 0.1348, 0.8812, 0.3697], ["P", 0.3623, 0.6336, 0.364], ["P", 0.6215, 0.376, 0.3651], ["P", 0.8834, 0.1149, 0.3656], ["P", 0.6306, 0.8701, 0.3644], ["P", 0.8841, 0.6136, 0.3683], ["In", 0.9977, 0.248, 0.3242], ["In", 0.2498, 0.9998, 0.3242], ["In", 0.0059, 0.7535, 0.3271], ["In", 0.2443, 0.5011, 0.3236], ["In", 0.5011, 0.2509, 0.3232], ["In", 0.7555, 0.9996, 0.3239], ["In", 0.4975, 0.746, 0.3237], ["In", 0.7499, 0.5005, 0.3245], ["P", 0.125, 0.125, 0.2836], ["P", 0.375, 0.375, 0.2836], ["P", 0.125, 0.625, 0.2836], ["P", 0.375, 0.875, 0.2836], ["P", 0.625, 0.125, 0.2836], ["P", 0.875, 0.375, 0.2836], ["P", 0.625, 0.625, 0.2836], ["P", 0.875, 0.875, 0.2836], ["In", 0.0, 0.0, 0.2431], ["In", 0.25, 0.25, 0.2431], ["In", 0.0, 0.5, 0.2431], ["In", 0.25, 0.75, 0.2431], ["In", 0.5, 0.0, 0.2431], ["In", 0.75, 0.25, 0.2431], ["In", 0.5, 0.5, 0.2431], ["In", 0.75, 0.75, 0.2431], ["P", 0.125, 0.375, 0.2025], ["P", 0.375, 0.125, 0.2025], ["P", 0.125, 0.875, 0.2025], ["P", 0.375, 0.625, 0.2025], ["P", 0.625, 0.375, 0.2025], ["P", 0.875, 0.125, 0.2025], ["P", 0.625, 0.875, 0.2025], ["P", 0.875, 0.625, 0.2025], ["In", 0.0, 0.25, 0.162], ["In", 0.25, 0.0, 0.162], ["In", 0.0, 0.75, 0.162], ["In", 0.25, 0.5, 0.162], ["In", 0.5, 0.25, 0.162], ["In", 0.75, 0.0, 0.162], ["In", 0.5, 0.75, 0.162], ["In", 0.75, 0.5, 0.162], ["P", 0.125, 0.125, 0.1215], ["P", 0.375, 0.375, 0.1215], ["P", 0.125, 0.625, 0.1215], ["P", 0.375, 0.875, 0.1215], ["P", 0.625, 0.125, 0.1215], ["P", 0.875, 0.375, 0.1215], ["P", 0.625, 0.625, 0.1215], ["P", 0.875, 0.875, 0.1215], ["In", 0.0017, 0.9989, 0.0802], ["In", 0.246, 0.2548, 0.0811], ["In", 0.0033, 0.4969, 0.0813], ["In", 0.2535, 0.7475, 0.0803], ["In", 0.5038, 0.9979, 0.0804], ["In", 0.7493, 0.2498, 0.0803], ["In", 0.4938, 0.5038, 0.0808], ["In", 0.7467, 0.7533, 0.0812], ["P", 0.1232, 0.3758, 0.0379], ["P", 0.3838, 0.1379, 0.0419], ["P", 0.1236, 0.8668, 0.0402], ["P", 0.3643, 0.6166, 0.038], ["P", 0.615, 0.3725, 0.0408], ["P", 0.8785, 0.1284, 0.0398], ["P", 0.6143, 0.864, 0.037], ["P", 0.886, 0.6351, 0.0444], ["In", 0.0176, 0.2363, 0.997], ["In", 0.2526, 0.006, 0.01], ["In", 0.9948, 0.7473, 0.9945], ["In", 0.2272, 0.502, 0.9901], ["In", 0.4553, 0.2923, 0.9986], ["In", 0.7685, 0.9775, 0.0058], ["In", 0.5104, 0.7086, 0.9962], ["In", 0.7509, 0.5086, 0.0125], ["O", 0.9299, 0.8756, 0.8475], ["O", 0.6807, 0.2093, 0.6345], ["Ba", 0.8665, 0.179, 0.7458], ["Ba", 0.9252, 0.6485, 0.5044], ["Ba", 0.1934, 0.1239, 0.5775], ["O", 0.0487, 0.0606, 0.6244], ["O", 0.7555, 0.8428, 0.7843], ["Ba", 0.3979, 0.7288, 0.7571], ["O", 0.7733, 0.6285, 0.675], ["Ba", 0.9974, 0.2575, 0.4861], ["O", 0.1033, 0.9536, 0.9196], ["O", 0.2636, 0.3224, 0.82], ["O", 0.1038, 0.7407, 0.6032], ["Ti", 0.6055, 0.5729, 0.4732], ["O", 0.8322, 0.4133, 0.7563], ["O", 0.1297, 0.6526, 0.9692], ["O", 0.6507, 0.4265, 0.4864], ["O", 0.9307, 0.1188, 0.858], ["Ba", 0.7999, 0.4053, 0.6726], ["O", 0.5288, 0.9258, 0.7489], ["Ba", 0.8877, 0.9642, 0.9156], ["O", 0.3146, 0.9798, 0.9559], ["Ba", 0.187, 0.8021, 0.6675], ["O", 0.0027, 0.2875, 0.7924], ["Ba", 0.0855, 0.2987, 0.8677], ["Ti", 0.525, 0.921, 0.697], ["O", 0.2295, 0.6539, 0.7214], ["O", 0.3634, 0.0661, 0.802], ["O", 0.0219, 0.9331, 0.6914], ["O", 0.2222, 0.1732, 0.9043], ["O", 0.0261, 0.6429, 0.6847], ["O", 0.5927, 0.8043, 0.6708], ["Ti", 0.8339, 0.5212, 0.8614], ["O", 0.9648, 0.4954, 0.8298], ["O", 0.1402, 0.1174, 0.9819], ["O", 0.12, 0.6218, 0.8901], ["O", 0.3837, 0.8897, 0.6884], ["Ba", 0.5007, 0.2528, 0.4693], ["O", 0.4, 0.4518, 0.6069], ["Ba", 0.5187, 0.4921, 0.9214], ["Ti", 0.6947, 0.1287, 0.6754], ["Ti", 0.9965, 0.0116, 0.8296], ["O", 0.416, 0.905, 0.4303], ["Ba", 0.8897, 0.7064, 0.6144], ["O", 0.4372, 0.4087, 0.8663], ["O", 0.9184, 0.6602, 0.9452], ["Ba", 0.527, 0.9117, 0.9195], ["Ti", 0.9728, 0.9544, 0.5086], ["O", 0.1595, 0.4361, 0.6803], ["Ti", 0.8596, 0.7759, 0.8152], ["O", 0.762, 0.7211, 0.5518], ["O", 0.7282, 0.9821, 0.717], ["Ti", 0.5298, 0.1213, 0.5518], ["Ti", 0.7629, 0.6745, 0.937], ["Ba", 0.4889, 0.1831, 0.7508], ["O", 0.9361, 0.4553, 0.9023], ["O", 0.8578, 0.1151, 0.671], ["O", 0.9142, 0.3575, 0.6154], ["O", 0.4896, 0.5523, 0.4444], ["O", 0.5574, 0.6649, 0.6014], ["Ti", 0.7279, 0.8938, 0.5546], ["O", 0.7369, 0.5643, 0.904], ["O", 0.0079, 0.0804, 0.5328], ["Ti", 0.6442, 0.1747, 0.932], ["O", 0.2739, 0.8827, 0.5637], ["O", 0.3593, 0.9429, 0.8729], ["Ba", 0.1516, 0.635, 0.8144], ["O", 0.958, 0.5494, 0.5664], ["O", 0.9845, 0.9812, 0.46], ["Ba", 0.4002, 0.1857, 0.8677], ["O", 0.0692, 0.5017, 0.7563], ["Ti", 0.6833, 0.3834, 0.5344], ["Ti", 0.0079, 0.0685, 0.6708], ["Ti", 0.1925, 0.0635, 0.9358], ["O", 0.6612, 0.0421, 0.5576], ["Ba", 0.6502, 0.5122, 0.7847], ["Ba", 0.4494, 0.8706, 0.6102], ["Ti", 0.6178, 0.6729, 0.5555], ["O", 0.6658, 0.6244, 0.9768], ["O", 0.3505, 0.3606, 0.4278], ["O", 0.6676, 0.5091, 0.5587], ["Ba", 0.2464, 0.7842, 0.9185], ["O", 0.6191, 0.1383, 0.4255], ["O", 0.7215, 0.8045, 0.9186], ["Ti", 0.456, 0.5738, 0.6276], ["O", 0.5462, 0.0593, 0.675], ["Ba", 0.1822, 0.1741, 0.7718], ["Ti", 0.6759, 0.9594, 0.7624], ["Ti", 0.3884, 0.4162, 0.8192], ["Ti", 0.1205, 0.557, 0.711], ["O", 0.5752, 0.8294, 0.5522], ["Ba", 0.2506, 0.5442, 0.4804], ["O", 0.2354, 0.255, 0.6343], ["O", 0.4503, 0.7197, 0.9442], ["O", 0.6075, 0.1091, 0.8897], ["O", 0.1512, 0.0328, 0.8316], ["O", 0.3146, 0.251, 0.708], ["Ti", 0.6284, 0.6571, 0.6861], ["O", 0.5385, 0.6457, 0.5108], ["O", 0.7208, 0.6588, 0.4524], ["O", 0.5755, 0.273, 0.5418], ["O", 0.8308, 0.3325, 0.5377], ["O", 0.7402, 0.2889, 0.9164], ["O", 0.4563, 0.0843, 0.5109], ["Ti", 0.2922, 0.9565, 0.8282], ["O", 0.273, 0.8209, 0.8073], ["O", 0.3406, 0.6673, 0.634], ["Ba", 0.8866, 0.7892, 0.7206], ["O", 0.5451, 0.534, 0.6684], ["O", 0.8515, 0.4066, 0.98], ["Ti", 0.9595, 0.4289, 0.7834], ["O", 0.1258, 0.4425, 0.9452], ["O", 0.5166, 0.2406, 0.948], ["O", 0.5054, 0.3487, 0.7937], ["O", 0.3813, 0.4294, 0.975], ["O", 0.368, 0.5599, 0.8032], ["O", 0.6989, 0.0575, 0.959], ["O", 0.8016, 0.9044, 0.5958], ["O", 0.9632, 0.0296, 0.7834], ["O", 0.9616, 0.7271, 0.785], ["Ti", 0.0502, 0.5638, 0.9281], ["O", 0.6097, 0.6589, 0.7341], ["Ti", 0.9453, 0.3982, 0.5695], ["Ba", 0.4035, 0.8579, 0.5012], ["O", 0.2175, 0.6438, 0.5425], ["O", 0.7907, 0.6505, 0.8354], ["Ba", 0.4579, 0.2628, 0.64], ["O", 0.0478, 0.8257, 0.5261], ["O", 0.7482, 0.4193, 0.8424], ["O", 0.824, 0.9194, 0.5153], ["O", 0.1306, 0.1667, 0.4319], ["O", 0.8639, 0.329, 0.4311], ["Ba", 0.8509, 0.131, 0.5928], ["Ba", 0.7387, 0.2059, 0.8414], ["O", 0.8864, 0.8776, 0.9807], ["O", 0.2611, 0.7347, 0.4605], ["O", 0.0786, 0.1852, 0.6991], ["O", 0.0373, 0.4949, 0.4631], ["Ba", 0.185, 0.5108, 0.6041], ["O", 0.0753, 0.3346, 0.5537], ["O", 0.4327, 0.1053, 0.5892], ["Ti", 0.8704, 0.3518, 0.9353], ["Ti", 0.1946, 0.2817, 0.6801], ["Ti", 0.1637, 0.7757, 0.5594], ["O", 0.6807, 0.0947, 0.7839], ["O", 0.9625, 0.2337, 0.9421], ["O", 0.6772, 0.2378, 0.7084]]}, "definitions": "The barrier for holes is the channel's valence edge less the insulator's, and that for electrons is the insulator's conduction edge less the channel's. By our own rule, the glass's valence edge passes over one filled level for every 20 anions, which in oxides usually puts it 0.2 to 0.7 eV under the highest, and with nitrogen can put it further. Its conduction edge passes over up to as many empty levels that are spread over fewer than ten atoms.", "run_times": ["r²SCAN and HSE06 on the channel's crystal in our DFT code (8 atoms): 28 s on 16 vCPUs (AMD EPYC).", "melt, quench and vibrations of the glass with PET-MAD, 6 runs (100 atoms): 1,839 to 3,179 s each on 4 vCPUs (AMD EPYC).", "r²SCAN relaxation of the glass in our DFT code, 6 runs (100 atoms): 161 to 1,033 s each on 16 vCPUs (AMD EPYC, Intel Xeon).", "levels of the glass in our DFT code, once with HSE06 and twice with dielectric-dependent PBE0, 6 runs (100 atoms): 462 to 707 s each on 16 vCPUs (AMD EPYC, Intel Xeon).", "melt and quench of the insulator on the channel with PET-MAD, 10 runs (235 atoms): 760 to 1,197 s each on 16 vCPUs (AMD EPYC, Intel Xeon).", "r²SCAN relaxation of the stack in our DFT code, 10 runs (235 atoms): 251 to 952 s each on 16 vCPUs (AMD EPYC, Intel Xeon)."]}